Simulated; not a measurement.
{"formula": "C16H17ClO", "space_group": "P-1", "property": "relaxed structure and formation energy", "method": {"name": "r²SCAN+rVV10", "program": "dft", "known_error": "On molecular and organic crystals with hydrogen in our tests, none with a Hubbard U, it put 14 formation energies 0.1 eV per atom below their measured enthalpies, and made volumes 5% too small, on average. Its competing phases and elements may have used any of our builds. Put on one zero, their energies agreed within 0.13 meV per atom in nine of ten, but about one magnetic run in fifty ended in another state."}, "notes": ["The hull is built from a list of measured and predicted phases of these elements, in the same method. Most of those were relaxed by a learned potential and then loosely by DFT, which in a few left the potential's cell as it was.", "The formation energy leaves out zero-point energy, which matters with so much hydrogen.", "The cohesive energy is relative to free atoms, and not to free molecules.", "An organic compound can lie far above the hull and still keep, since its bonds change only over high barriers.", "The groups are judged by their atoms' distances, and leave out bonds to metals.", "A label such as C1 counts that element's sites, in the structure's order.", "The formation energy is relative to graphite, H₂ molecules, O₂ molecules and Cl₂ molecules.", "Our list of phases has no other structure of this formula, so none was compared.", "In a crystal of molecules, the gap in r²SCAN+rVV10 was typically 35 to 45% narrower than by G₀W₀ in our tests."], "structure": {"cell": {"a": 5.174, "b": 9.329, "c": 12.633, "alpha": 92.87, "beta": 93.46, "gamma": 92.83}, "sites": [["C", "2i", -0.006, 0.1463, 0.1547], ["C", "2i", 0.0275, 0.8187, 0.6464], ["C", "2i", 0.0592, 0.2884, 0.6524], ["C", "2i", 0.0582, 0.2724, 0.4528], ["C", "2i", 0.0539, 0.7385, 0.2535], ["C", "2i", 0.0569, 0.7619, 0.4469], ["C", "2i", 0.1316, 0.2099, 0.2579], ["C", "2i", 0.1456, 0.1802, 0.0585], ["C", "2i", 0.1941, 0.3728, 0.2519], ["C", "2i", 0.1906, 0.3438, 0.0512], ["C", "2i", 0.2287, 0.385, 0.4494], ["C", "2i", 0.2885, 0.8184, 0.2573], ["C", "2i", 0.291, 0.8442, 0.447], ["C", "2i", 0.3477, 0.4318, 0.3516], ["C", "2i", 0.3319, 0.4027, 0.1526], ["C", "2i", 0.4071, 0.8725, 0.3534], ["H", "2i", 0.0396, 0.3029, 0.8216], ["H", "2i", 0.0385, 0.9699, 0.8402], ["H", "2i", 0.0208, 0.9328, 0.6297], ["H", "2i", 0.0068, 0.4236, 0.2443], ["H", "2i", 0.0004, 0.3908, 0.0443], ["H", "2i", 0.042, 0.1351, 0.9856], ["H", "2i", 0.198, 0.8089, 0.8545], ["H", "2i", 0.232, 0.8012, 0.6686], ["H", "2i", 0.2424, 0.3503, 0.6576], ["H", "2i", 0.2795, 0.4508, 0.5213], ["H", "2i", 0.3177, 0.1586, 0.2694], ["H", "2i", 0.3329, 0.1303, 0.0646], ["H", "2i", 0.3015, 0.3725, 0.984], ["H", "2i", 0.3641, 0.5492, 0.353], ["H", "2i", 0.3902, 0.884, 0.5214], ["H", "2i", 0.4089, 0.067, 0.6452], ["H", "2i", 0.4519, 0.6021, 0.6503], ["O", "2i", 0.4533, 0.5364, 0.8441], ["Cl", "2i", 0.4375, 0.8495, 0.1404]], "relaxed_in": "r²SCAN+rVV10", "before_relaxation": {"source": "a measured one from the Crystallography Open Database", "space_group": "P-1", "cell": {"a": 5.426, "b": 9.652, "c": 12.75, "alpha": 91.74, "beta": 93.94, "gamma": 94.45}, "sites": [["C", "2i", 0.0041, 0.1535, 0.1553], ["C", "2i", 0.0286, 0.8118, 0.6486], ["C", "2i", 0.0514, 0.2819, 0.6486], ["C", "2i", 0.0532, 0.2749, 0.4503], ["C", "2i", 0.0583, 0.7465, 0.2599], ["C", "2i", 0.0613, 0.7612, 0.451], ["C", "2i", 0.131, 0.2155, 0.2587], ["C", "2i", 0.1574, 0.1839, 0.0618], ["C", "2i", 0.2002, 0.3723, 0.2509], ["C", "2i", 0.2154, 0.3395, 0.0522], ["C", "2i", 0.221, 0.3838, 0.4471], ["C", "2i", 0.2872, 0.8215, 0.2646], ["C", "2i", 0.2909, 0.8378, 0.4516], ["C", "2i", 0.3413, 0.431, 0.3514], ["C", "2i", 0.3418, 0.4, 0.1545], ["C", "2i", 0.4031, 0.8673, 0.36], ["H", "2i", 0.0214, 0.2838, 0.8074], ["H", "2i", 0.0248, 0.9464, 0.8392], ["H", "2i", 0.0276, 0.9093, 0.6323], ["H", "2i", 0.0458, 0.4185, 0.2425], ["H", "2i", 0.0633, 0.3837, 0.0363], ["H", "2i", 0.0668, 0.1458, 0.9978], ["H", "2i", 0.1556, 0.8088, 0.8567], ["H", "2i", 0.1981, 0.7943, 0.67], ["H", "2i", 0.206, 0.3315, 0.6525], ["H", "2i", 0.256, 0.437, 0.5102], ["H", "2i", 0.2849, 0.1702, 0.2722], ["H", "2i", 0.3111, 0.139, 0.0703], ["H", "2i", 0.3226, 0.3566, 0.9954], ["H", "2i", 0.3515, 0.5317, 0.351], ["H", "2i", 0.3706, 0.8699, 0.5156], ["H", "2i", 0.4435, 0.0819, 0.6372], ["H", "2i", 0.4911, 0.5979, 0.6461], ["O", "2i", 0.4545, 0.5371, 0.84], ["Cl", "2i", 0.4319, 0.8552, 0.1491]]}}, "values": {"formation_energy_eV_per_atom": -0.121, "energy_above_hull_meV_per_atom": 146, "cohesive_energy_eV_per_atom": 4.9, "band_gap_eV": 3.28, "gap_is_direct": false, "least_direct_gap_eV": 3.38, "density_g_per_cm3": 1.43, "volume_Å3_per_atom": 8.67, "magnetic_order": "none", "covalent_groups_of_non_metals_per_formula_unit": {"C16H17ClO": 1}, "dimensions_of_bonding": 0, "is_polar": false, "nearest_neighbours_Å": {"C–H": 1.08, "C–O": 1.22, "C–C": 1.34, "C–Cl": 1.74}, "neighbours": {"C1, C2, C8, C10 and C14": "2 H at 1.09 to 1.10 Å (105 to 109° apart) and 2 C at 1.49 to 1.54 Å (C–C–C 108 to 115°)", "C3, C5, C11, C13 and C16": "1 H at 1.08 Å and 2 C at 1.34 to 1.49 Å (C–C–C 119 to 125°)", "C4 and C6": "3 C at 1.34 to 1.51 Å", "C7 and C9": "1 H at 1.10 Å and 3 C at 1.51 to 1.54 Å", "C12": "2 C at 1.39 Å (121° apart) and 1 Cl at 1.74 Å", "C15": "1 O at 1.22 Å and 2 C at 1.50 and 1.51 Å", "H1, H2, H3, H4, H5, H6, H7, H8, H9, H10, H11, H12, H13, H14, H15, H16 and H17": "1 C at 1.08 to 1.10 Å", "O": "1 C at 1.22 Å", "Cl": "1 C at 1.74 Å"}, "lowest_mixture_of_other_formulas": [{"formula": "CH4", "space_group": "I-43m", "share_of_atoms": 0.5, "formation_energy_eV_per_atom": -0.258, "structure_is_from": "the Materials Project"}, {"formula": "C", "share_of_atoms": 0.357}, {"formula": "(H3O)Cl", "space_group": "R3m", "share_of_atoms": 0.143, "formation_energy_eV_per_atom": -0.969, "structure_is_from": "the Materials Project"}], "energy_above_that_mixture_meV_per_atom": 146}, "measured": ["Measured at 293 K: a = 5.426 Å, b = 9.652 Å, c = 12.750 Å, α = 91.74°, β = 93.94° and γ = 94.45° (Terada et al., Organic letters, 2014; COD 1515902). The relaxed volume is 8.5% smaller. In the measured cell, the relaxed fractional coordinates put every atom but H within 0.15 Å of its measured place, and every H within 0.38 Å. A measured place of H is often rough, above all where it was found with X-rays, which hardly see H and put it too near the atom that it is bonded to."], "notes_on_the_results": {"notes": ["DFT reaches this structure both by itself and after a learned potential has taken the relaxation's first steps. No distortion of lower symmetry was looked for, except any that an order of spins or orbitals brings, so the crystal may be unstable against one.", "Its volume ends 9% smaller than in the measured structure from which it began. The calculation leaves out thermal and zero-point expansion.", "The strongest bonds, judged by their lengths, form separate C₁₆H₁₇OCl groups, and the shortest contact between those is H–H at 2.21 Å. Between atoms other than H it is C–C at 3.21 Å.", "No moments survive from a start with parallel spins.", "The band gap is indirect, from the zone-boundary point k = (0.5, 0, −0.5) to the zone-boundary point k = (0, 0.5, −0.5). The least direct gap lies at the zone-boundary point k = (0.5, 0, −0.5). Here k is in the reciprocal axes of the conventional cell."]}, "run_times": {"relaxation_and_ground_state": ["The learned potential PET-MAD, first guess at the structure, which DFT may not use (70 atoms): 80 s on 4 vCPUs (AMD EPYC).", "r²SCAN+rVV10 single point, 2 runs (70 atoms, 16 k-points, spin-polarised): 15 to 16 s each on 16 vCPUs (AMD EPYC).", "r²SCAN+rVV10 relaxation, 5 runs (70 atoms): from 11 s (16 k-points, 2 steps) to 44 s (16 k-points, 15 steps) on 16 vCPUs (AMD EPYC), summing to 2.2 min.", "r²SCAN+rVV10 single point with band energies, 3 runs (70 atoms, 16 k-points): from 11 s (bands at 15 k-points) to 24 s (bands at 81 k-points) on 16 vCPUs (AMD EPYC), summing to 49 s.", "Together these used 61 vCPU-minutes."]}}